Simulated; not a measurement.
{"formula": "Ge2As2Se5", "space_group": "P-3m1", "property": "spin–orbit splittings at the band edges", "method": {"name": "r²SCAN with spin–orbit coupling", "program": "dft", "known_error": "In our tests on 11 semiconductors with no atom heavier than tellurium, r²SCAN's split-off energies were typically 5% under the measured ones (in Carrier and Wei, arXiv:cond-mat/0403409), while its gaps are usually too narrow, and its spin splittings have had only one test against measurement (Sakano et al., arXiv:1205.3005)."}, "notes": ["The bands, and so the gap, were made self-consistent with spin–orbit coupling, with no atom moved.", "The crystal has an inversion, which with time reversal keeps every level twofold, so no band's spins are split.", "Coordinates of k are in the reciprocal axes of the conventional cell."], "caution": "The crystal's structure or ground state is in some doubt; see the notes after the results.", "structure": {"cell": {"a": 3.849, "c": 15.819}, "sites": [["Ge", "2d", "1/3", "2/3", 0.1059], ["As", "2c", 0, 0, 0.3195], ["Se", "1a", 0, 0, 0], ["Se", "2d", "1/3", "2/3", 0.408], ["Se", "2d", "1/3", "2/3", 0.7919]], "relaxed_in": "r²SCAN+rVV10", "starting_structure": "a calculated one from the Alexandria database"}, "values": {"r²SCAN_gap_without_the_coupling_eV": 0.57, "r²SCAN_gap_with_the_coupling_eV": 0.53, "valence_top_at": "near k = (0, 0.06, 0.29)", "conduction_bottom_at": "near k = (0, 0.06, 0.4)", "valence_spin_splitting_meV": 0, "valence_spin_splitting_coefficient_α_eV_Å": 0, "conduction_spin_splitting_meV": 0, "conduction_spin_splitting_coefficient_α_eV_Å": 0}, "ground_state": {"method": "r²SCAN+rVV10", "program": "dft", "energy_above_hull_meV_per_atom": 98, "magnetic_order": "none"}, "notes_on_the_results": {"notes": ["Without the coupling, neither edge is a threefold level that lies clear of the other bands, so no split-off energy is given.", "The remaining notes are on the crystal's structure and ground state.", "At its size, the gap in r²SCAN+rVV10 is typically 20 to 40% too narrow, by our tests, and can be under half the real one."]}, "run_times": {"this_property": ["r²SCAN single point, 2 runs (9 atoms): 6 s (72 k-points) and 9 s (225 k-points) on 4 vCPUs (AMD EPYC).", "r²SCAN single point with band energies, 4 runs (9 atoms, 144 k-points): from 9 s (bands at 30 k-points) to 15 s (bands at 97 k-points) on 4 vCPUs (AMD EPYC), summing to 47 s.", "r²SCAN+SOC single point with band energies (9 atoms, 98 k-points, with a search for the band edges over many further k-points): 11 s on 16 vCPUs (AMD EPYC).", "Together these used 7.1 vCPU-minutes."]}}